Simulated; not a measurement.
{"material": "amorphous SiO₂/largely crystalline HfO₂ with an oxide layer of 75% Y and 25% Nb", "family": "dipole layers between amorphous silica and largely crystalline hafnia", "design": {"dopant": "Nb", "codopant": "Y", "share": 75}, "added_cations_1e14_per_cm2": {"Nb": 1.81, "Y": 5.44}, "method": "Learned potentials made this structure. NEP89 quenched the two films, and PET-MAD relaxed them, and then, with every mass set to 25 u, melted the middle of the stack at 5000 K, held it at 3200 K for 4.5 ps, cooled it to 1400 K in 9 ps and then to 100 K, and relaxed it. r²SCAN at 500 eV (PAW, Γ point, dipole correction) then relaxed it for up to 12 steps, towards 0.12 eV/Å. Atoms tagged 0 stayed where the potentials put them, and those tagged 2 moved as one body. The undoped stacks' and crystalline oxides' values were calculated beforehand in the DFT code, with the same PAW files. A threshold shift is the vacuum step of a blank, which is the same stack with a layer of HfO₂, less this stack's.", "check_against_measurements": "This method missed its check: for six elements, differences between mean shifts were 0.32 V off, where 0.25 was allowed and predicting no change gives 0.44. That supports a large change's direction, and not its size. The other quantities are unchecked. No measured shift was compared for Nb. Measured with Y alone, in other stacks: −0.14 V for 0.1 nm of its oxide, and −0.22 V for 0.7 nm (Zheng et al., IEEE Transactions on Electron Devices, 2022).", "limits": "There is no silicon channel, gate metal or fixed charge, and the layer was put at the interface by hand. The potentials have no explicit long-range electrostatics. PET-MAD's energies favour large dipoles more than r²SCAN's do, so it probably exaggerates differences between layers. The slab's free faces can set its gap. The melt's height is fixed by an assumed volume for each oxide, which the added thickness mostly repeats.", "note": "This is one small glass. Its step scatters from glass to glass by 0.6 to 1.2 V, depending on the layer, so only the mean of many is a prediction. A state's shares are as the DFT code divides it among the atoms, and another division would give other shares.", "zero_of_the_shifts": "The blank only adds HfO₂ to HfO₂, which should shift nothing, yet its vacuum step lies 0.26 ± 0.05 V from that of the stack with no layer, for an unknown cause. So the zero of these shifts is unsure by about that much, and those from the blank were mostly more negative than the measured ones.", "threshold_shift_of_all_cells_V": {"mean": -0.374, "standard_error": 0.071, "cells": 128, "mean_from_the_stack_with_no_layer": -0.109}, "r2SCAN": {"vacuum_step_hafnia_less_silica_eV": -2.234, "slab_gap_eV": 3.159, "highest_filled_state_shares": {"O": 0.95, "Si": 0.01, "Hf": 0.01, "Y": 0.02, "Nb": 0.0}, "lowest_empty_state_shares": {"O": 0.32, "Si": 0.0, "Hf": 0.09, "Y": 0.0, "Nb": 0.59}, "threshold_shift_V": 0.59, "largest_force_left_eV_per_angstrom": 0.093, "dopants": {"Nb": {"effective_coordination_number": 4.72, "oxygen_bond_angstrom": 1.946, "share_of_its_oxygens_on_Si": 0.09, "share_of_its_oxygens_on_Hf": 0.91}, "Y": {"effective_coordination_number": 5.01, "oxygen_bond_angstrom": 2.269, "share_of_its_oxygens_on_Si": 0.48, "share_of_its_oxygens_on_Hf": 0.57}}, "Si_O_Si_bridges": 41, "oxygens_on_one_Si": 14, "O_O_bonds": 0}, "structure_from_the_learned_potentials": {"cell_angstrom": [10.5, 10.5, 29.0], "elements": "O O O O O O Si Si Si O O O Si O Si Si Si Si O O O O O Si O O O Si O O Si O O O Si O O O Si O O Si O O O O O Si Si O Si O O O O O Si O O Si O Si O Si Si Si O O Si O O O O Hf Hf O Hf Hf O O Hf O O O Hf O O O O O O O Hf O Hf O O O O O Hf Hf O O O Hf Hf Hf O Hf O Hf O O O Hf O Hf O O O O O Hf O O O O O Hf O O Hf O Hf O O O Hf O O Hf Hf O Y Y O O Y Nb O O O Y O O O O O O Nb Y Y O O O", "tags": "1100110000001101000110000111010110110110110000010000101110000101010101111222211212222121212221212122212221121111211212122121111222121111111122121111111111111111111111", "positions_angstrom": [[2.887, 2.833, 11.04], [3.636, 5.72, 10.806], [2.245, 6.961, 5.937], [9.739, 0.756, 5.15], [1.58, 0.63, 11.048], [6.003, 10.047, 10.52], [4.377, 3.445, 6.718], [8.325, 4.834, 6.499], [2.793, 5.748, 6.865], [3.972, 4.904, 6.086], [1.731, 2.239, 8.789], [9.006, 8.667, 5.478], [1.987, 1.569, 14.343], [7.25, 2.972, 17.885], [6.05, 4.673, 8.727], [8.2, 1.054, 12.679], [5.438, 9.182, 6.555], [8.047, 7.608, 6.275], [8.058, 1.578, 6.921], [1.129, 0.694, 17.536], [4.299, 8.102, 10.301], [2.16, 9.079, 7.688], [0.265, 2.458, 6.727], [9.608, 6.411, 8.51], [4.755, 3.789, 8.279], [6.857, 3.861, 9.868], [0.92, 4.592, 11.606], [0.232, 10.221, 11.203], [3.973, 8.956, 5.879], [9.421, 6.087, 12.666], [6.451, 1.424, 6.799], [7.177, 1.976, 11.767], [6.365, 7.719, 12.087], [10.213, 9.863, 7.358], [9.918, 5.164, 11.441], [8.905, 3.854, 11.591], [1.187, 9.284, 5.28], [5.683, 6.145, 9.229], [2.138, 1.943, 17.256], [9.506, 5.06, 7.611], [9.598, 5.956, 10.056], [2.159, 3.687, 12.241], [5.422, 9.258, 8.198], [1.712, 4.614, 7.337], [3.032, 2.526, 6.605], [6.487, 8.022, 6.148], [5.645, 2.652, 6.087], [4.155, 6.623, 9.605], [9.346, 2.083, 6.061], [3.34, 6.514, 8.178], [2.411, 8.58, 6.152], [6.914, 4.845, 7.346], [6.57, 4.5, 12.5], [8.411, 7.38, 7.884], [0.198, 9.493, 9.752], [7.49, 10.19, 13.207], [2.518, 1.596, 10.078], [0.404, 7.352, 8.281], [8.251, 6.157, 5.562], [1.647, 2.975, 7.359], [6.047, 0.08, 5.995], [5.366, 8.787, 11.379], [5.942, 1.275, 8.332], [7.28, 3.56, 11.382], [10.173, 9.781, 5.737], [5.244, 0.072, 9.181], [8.738, 3.546, 5.577], [3.768, 0.674, 9.578], [0.667, 8.96, 8.301], [3.293, 0.667, 14.01], [0.362, 9.032, 12.303], [1.424, 2.592, 13.233], [5.252, 9.701, 20.108], [2.123, 4.448, 22.317], [9.12, 4.442, 22.323], [0.371, 0.306, 22.026], [0.376, 7.031, 23.419], [7.355, 6.144, 19.798], [6.104, 0.847, 16.414], [7.374, 5.557, 22.038], [9.59, 5.349, 16.828], [7.374, 0.308, 22.032], [5.625, 5.888, 23.85], [0.355, 3.028, 21.834], [3.872, 1.778, 23.418], [9.114, 6.994, 20.143], [2.121, 0.638, 23.836], [8.937, 0.229, 16.809], [5.62, 3.076, 23.803], [3.904, 4.085, 18.252], [2.131, 8.331, 23.782], [3.89, 8.28, 21.83], [0.367, 1.78, 23.418], [6.659, 3.682, 15.477], [3.881, 7.033, 23.418], [9.67, 1.831, 19.46], [9.127, 8.328, 23.796], [0.801, 0.482, 14.583], [2.127, 5.891, 23.842], [2.114, 3.078, 23.784], [5.626, 9.693, 22.314], [0.383, 7.614, 19.739], [9.123, 0.633, 23.843], [3.875, 0.308, 22.024], [5.631, 8.33, 23.793], [5.286, 0.283, 18.289], [4.066, 8.153, 19.64], [5.626, 4.442, 22.326], [5.508, 6.865, 19.609], [0.649, 0.327, 19.508], [2.199, 4.348, 20.226], [3.769, 7.866, 15.937], [5.617, 0.633, 23.841], [9.464, 9.701, 20.161], [0.298, 5.479, 18.791], [7.37, 1.779, 23.425], [1.474, 3.276, 17.969], [9.122, 9.692, 22.316], [8.92, 4.19, 20.231], [9.129, 5.886, 23.847], [3.88, 3.029, 21.837], [2.065, 8.883, 15.664], [3.878, 5.555, 22.033], [0.247, 9.718, 16.038], [7.814, 5.606, 17.932], [5.394, 1.867, 19.718], [10.459, 8.818, 18.087], [9.113, 3.076, 23.801], [7.368, 3.026, 21.84], [2.124, 9.697, 22.31], [3.926, 6.159, 16.987], [0.372, 5.554, 22.032], [3.604, 2.77, 19.742], [1.852, 1.764, 20.102], [0.31, 3.516, 19.743], [1.92, 9.353, 20.156], [9.325, 3.553, 16.139], [4.162, 9.087, 17.836], [7.776, 2.07, 16.152], [7.3, 0.529, 18.978], [0.37, 8.279, 21.833], [7.378, 7.033, 23.425], [7.437, 2.552, 19.779], [7.38, 8.277, 21.835], [4.645, 5.871, 12.666], [5.472, 10.484, 14.266], [8.393, 1.964, 14.057], [3.238, 4.409, 13.145], [8.308, 4.382, 14.04], [8.482, 9.679, 18.402], [2.338, 6.944, 19.119], [4.425, 9.462, 12.521], [2.332, 2.354, 15.734], [5.861, 4.652, 17.303], [3.45, 7.284, 14.02], [9.463, 0.636, 11.701], [3.538, 1.476, 17.996], [9.636, 8.64, 14.961], [7.384, 8.348, 18.172], [1.241, 5.63, 16.521], [2.32, 5.334, 17.975], [8.679, 8.112, 13.207], [2.376, 9.13, 13.362], [8.731, 6.079, 15.276], [6.215, 4.345, 20.041], [5.374, 8.735, 15.33]]}, "structure_after_r2SCAN": {"cell_angstrom": [10.5, 10.5, 29.0], "elements": "O O O O O O Si Si Si O O O Si O Si Si Si Si O O O O O Si O O O Si O O Si O O O Si O O O Si O O Si O O O O O Si Si O Si O O O O O Si O O Si O Si O Si Si Si O O Si O O O O Hf Hf O Hf Hf O O Hf O O O Hf O O O O O O O Hf O Hf O O O O O Hf Hf O O O Hf Hf Hf O Hf O Hf O O O Hf O Hf O O O O O Hf O O O O O Hf O O Hf O Hf O O O Hf O O Hf Hf O Y Y O O Y Nb O O O Y O O O O O O Nb Y Y O O O", "tags": "1100110000001101000110000111010110110110110000010000101110000101010101111222211212222121212221212122212221121111211212122121111222121111111122121111111111111111111111", "positions_angstrom": [[2.961, 2.875, 10.977], [3.585, 5.677, 10.743], [2.245, 6.961, 5.937], [9.739, 0.756, 5.15], [1.652, 0.633, 11.056], [6.099, 10.035, 10.461], [4.377, 3.445, 6.718], [8.325, 4.834, 6.499], [2.793, 5.748, 6.865], [3.972, 4.904, 6.086], [1.731, 2.239, 8.789], [9.006, 8.667, 5.478], [1.992, 1.761, 14.144], [7.308, 3.277, 17.72], [6.05, 4.673, 8.727], [8.293, 1.141, 12.64], [5.438, 9.182, 6.555], [8.047, 7.608, 6.275], [8.058, 1.578, 6.921], [1.181, 0.955, 17.37], [4.351, 8.047, 10.39], [2.16, 9.079, 7.688], [0.265, 2.458, 6.727], [9.608, 6.411, 8.51], [4.755, 3.789, 8.279], [6.901, 3.831, 9.804], [0.982, 4.705, 11.423], [0.254, 10.276, 11.182], [3.973, 8.956, 5.879], [9.517, 6.129, 12.645], [6.451, 1.424, 6.799], [7.203, 2.021, 11.754], [6.436, 7.774, 12.122], [10.213, 9.863, 7.358], [9.961, 5.221, 11.394], [8.932, 3.916, 11.56], [1.187, 9.284, 5.28], [5.688, 6.133, 9.263], [2.188, 2.196, 17.058], [9.506, 5.06, 7.611], [9.535, 6.008, 10.051], [2.212, 3.82, 12.096], [5.422, 9.258, 8.198], [1.712, 4.614, 7.337], [3.032, 2.526, 6.605], [6.487, 8.022, 6.148], [5.645, 2.652, 6.087], [4.152, 6.611, 9.593], [9.346, 2.083, 6.061], [3.34, 6.514, 8.178], [2.411, 8.58, 6.152], [6.914, 4.845, 7.346], [6.568, 4.565, 12.384], [8.411, 7.38, 7.884], [0.228, 9.523, 9.747], [7.609, 10.281, 13.192], [2.558, 1.614, 10.062], [0.404, 7.352, 8.281], [8.251, 6.157, 5.562], [1.647, 2.975, 7.359], [6.047, 0.08, 5.995], [5.46, 8.823, 11.371], [5.942, 1.275, 8.332], [7.312, 3.593, 11.322], [10.173, 9.781, 5.737], [5.27, 0.071, 9.172], [8.738, 3.546, 5.577], [3.799, 0.664, 9.59], [0.667, 8.96, 8.301], [3.307, 0.884, 13.792], [0.377, 9.122, 12.308], [1.384, 2.771, 13.057], [5.319, 9.944, 19.911], [2.167, 4.714, 22.099], [9.164, 4.707, 22.105], [0.416, 0.572, 21.807], [0.421, 7.297, 23.2], [7.41, 6.354, 19.607], [6.172, 1.114, 16.252], [7.419, 5.823, 21.82], [9.566, 5.771, 16.561], [7.419, 0.574, 21.814], [5.67, 6.153, 23.631], [0.4, 3.294, 21.616], [3.917, 2.044, 23.2], [9.117, 7.336, 19.842], [2.166, 0.904, 23.617], [9.028, 0.529, 16.63], [5.664, 3.342, 23.584], [3.935, 4.353, 18.02], [2.176, 8.597, 23.563], [3.935, 8.546, 21.612], [0.412, 2.045, 23.199], [6.656, 3.864, 15.309], [3.926, 7.299, 23.199], [9.707, 2.136, 19.258], [9.171, 8.594, 23.577], [0.804, 0.684, 14.404], [2.172, 6.157, 23.623], [2.159, 3.344, 23.566], [5.671, 9.959, 22.095], [0.434, 7.884, 19.53], [9.167, 0.899, 23.625], [3.92, 0.574, 21.805], [5.676, 8.595, 23.575], [5.35, 0.52, 18.099], [4.128, 8.394, 19.432], [5.67, 4.708, 22.108], [5.59, 7.13, 19.38], [0.676, 0.613, 19.336], [2.232, 4.626, 20.003], [3.854, 8.148, 15.755], [5.662, 0.899, 23.623], [9.492, 9.995, 19.967], [0.328, 5.771, 18.56], [7.415, 2.045, 23.207], [1.52, 3.55, 17.74], [9.166, 9.958, 22.098], [8.945, 4.508, 20.021], [9.174, 6.152, 23.629], [3.925, 3.295, 21.618], [2.163, 9.153, 15.476], [3.923, 5.821, 21.815], [0.352, 9.953, 15.897], [7.837, 5.904, 17.715], [5.444, 2.115, 19.507], [10.512, 9.096, 17.916], [9.158, 3.342, 23.583], [7.413, 3.292, 21.622], [2.169, 9.963, 22.092], [3.968, 6.432, 16.797], [0.417, 5.82, 21.814], [3.663, 3.047, 19.517], [1.901, 2.055, 19.877], [0.342, 3.817, 19.506], [1.954, 9.626, 19.956], [9.337, 3.953, 15.974], [4.193, 9.347, 17.66], [7.826, 2.296, 16.037], [7.369, 0.806, 18.778], [0.415, 8.544, 21.614], [7.423, 7.299, 23.206], [7.476, 2.791, 19.582], [7.425, 8.543, 21.617], [4.654, 5.967, 12.57], [5.523, 10.792, 14.066], [8.461, 2.112, 13.99], [3.26, 4.499, 13.078], [8.304, 4.528, 13.896], [8.519, 9.936, 18.169], [2.391, 7.201, 18.92], [4.538, 9.63, 12.43], [2.357, 2.558, 15.525], [5.891, 4.917, 17.067], [3.538, 7.469, 13.875], [9.529, 0.769, 11.626], [3.596, 1.743, 17.788], [9.733, 8.702, 15.05], [7.311, 8.752, 17.784], [1.267, 5.927, 16.287], [2.348, 5.605, 17.736], [8.66, 8.101, 13.354], [2.462, 9.317, 13.165], [8.493, 6.372, 15.033], [6.213, 4.592, 19.869], [5.42, 9.07, 15.166]]}, "run_times": ["melt and quench of 2 cells with the learned potential PET-MAD, 64 runs (166 atoms): 2,129 to 5,341 s each on 4 vCPUs (AMD EPYC, Intel Xeon).", "r²SCAN relaxation, 128 runs (166 atoms): 112 to 781 s each on 16 vCPUs (AMD EPYC, Intel Xeon).", "HSE06 single point, 4 runs (166 atoms): 390 to 720 s each on 16 vCPUs (AMD EPYC, Intel Xeon)."]}